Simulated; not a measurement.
{"material": "amorphous SiO₂/largely crystalline HfO₂ with an oxide layer of 50% B and 50% Y", "family": "dipole layers between amorphous silica and largely crystalline hafnia", "design": {"dopant": "B", "codopant": "Y", "share": 50}, "added_cations_1e14_per_cm2": {"B": 3.63, "Y": 3.63}, "method": "Learned potentials made this structure. NEP89 quenched the two films, and PET-MAD relaxed them, and then, with every mass set to 25 u, melted the middle of the stack at 5000 K, held it at 3200 K for 4.5 ps, cooled it to 1400 K in 9 ps and then to 100 K, and relaxed it. r²SCAN at 500 eV (PAW, Γ point, dipole correction) then relaxed it for up to 12 steps, towards 0.12 eV/Å. Atoms tagged 0 stayed where the potentials put them, and those tagged 2 moved as one body. The undoped stacks' and crystalline oxides' values were calculated beforehand in the DFT code, with the same PAW files. A threshold shift is the vacuum step of a blank, which is the same stack with a layer of HfO₂, less this stack's.", "check_against_measurements": "This method missed its check: for six elements, differences between mean shifts were 0.32 V off, where 0.25 was allowed and predicting no change gives 0.44. That supports a large change's direction, and not its size. The other quantities are unchecked. No measured shift was compared for B. Measured with Y alone, in other stacks: −0.14 V for 0.1 nm of its oxide, and −0.22 V for 0.7 nm (Zheng et al., IEEE Transactions on Electron Devices, 2022).", "limits": "There is no silicon channel, gate metal or fixed charge, and the layer was put at the interface by hand. The potentials have no explicit long-range electrostatics. PET-MAD's energies favour large dipoles more than r²SCAN's do, so it probably exaggerates differences between layers. The slab's free faces can set its gap. The melt's height is fixed by an assumed volume for each oxide, which the added thickness mostly repeats.", "note": "This is one small glass. Its step scatters from glass to glass by 0.6 to 1.2 V, depending on the layer, so only the mean of many is a prediction. A state's shares are as the DFT code divides it among the atoms, and another division would give other shares.", "zero_of_the_shifts": "The blank only adds HfO₂ to HfO₂, which should shift nothing, yet its vacuum step lies 0.26 ± 0.05 V from that of the stack with no layer, for an unknown cause. So the zero of these shifts is unsure by about that much, and those from the blank were mostly more negative than the measured ones. This layer's mean shift is negative from the blank and positive from the stack with no layer, so the calculation doesn't show which way it moves a threshold.", "threshold_shift_of_all_cells_V": {"mean": -0.194, "standard_error": 0.08, "cells": 128, "mean_from_the_stack_with_no_layer": 0.071}, "r2SCAN": {"vacuum_step_hafnia_less_silica_eV": -1.867, "slab_gap_eV": 4.04, "highest_filled_state_shares": {"Si": 0.0, "O": 0.95, "Hf": 0.04, "B": 0.0, "Y": 0.0}, "lowest_empty_state_shares": {"Si": 0.0, "O": 0.42, "Hf": 0.57, "B": 0.0, "Y": 0.0}, "threshold_shift_V": 0.173, "largest_force_left_eV_per_angstrom": 0.119, "dopants": {"B": {"effective_coordination_number": 2.71, "oxygen_bond_angstrom": 1.344, "share_of_its_oxygens_on_Si": 0.3, "share_of_its_oxygens_on_Hf": 0.3}, "Y": {"effective_coordination_number": 5.96, "oxygen_bond_angstrom": 2.327, "share_of_its_oxygens_on_Si": 0.43, "share_of_its_oxygens_on_Hf": 0.52}}, "Si_O_Si_bridges": 42, "oxygens_on_one_Si": 12, "O_O_bonds": 0}, "structure_from_the_learned_potentials": {"cell_angstrom": [10.5, 10.5, 29.0], "elements": "Si O O O O O Si O O O O O Si Si O Si O O O Si O O O Si O Si Si Si O O Si Si O Si Si Si O O O Si Si O Si O O Si O O O O O Si O Si O O O O Si O Si O Si O O O O O O O O O O O O O O O Hf Hf O O O O O Hf Hf Hf Hf O O O O O O O Hf O Hf Hf O Hf O Hf Hf O O O O O Hf O O O O O O Hf O O O Hf O O Hf Hf O Hf O O Hf O Hf Hf O Hf O O O O O O Hf Hf O B O Y Y B O O B O O O O Y O O O O B Y", "tags": "11011111001111111000010010000111011000100000100000101010101000101110011111122212122121211121221121222221222111211212211212111112221221221112221111111111111111111111", "positions_angstrom": [[9.797, 2.566, 11.561], [2.679, 5.257, 16.17], [5.498, 1.942, 7.894], [5.237, 8.254, 12.164], [6.998, 4.716, 11.551], [3.639, 7.58, 10.17], [2.476, 6.657, 9.573], [2.356, 5.79, 13.444], [8.62, 5.064, 6.795], [3.021, 6.167, 8.101], [2.057, 1.879, 14.649], [6.607, 6.505, 13.421], [4.834, 8.531, 10.632], [5.926, 5.141, 12.703], [4.515, 5.441, 11.968], [5.221, 8.254, 16.413], [9.024, 6.317, 11.998], [2.45, 4.68, 5.892], [6.457, 4.384, 8.123], [3.416, 8.642, 6.356], [3.221, 0.674, 7.534], [8.237, 5.77, 9.388], [1.993, 8.897, 7.151], [6.089, 3.212, 7.072], [0.344, 4.928, 14.914], [8.752, 9.887, 7.417], [2.376, 6.126, 6.586], [6.188, 8.374, 7.906], [5.011, 3.895, 6.069], [3.774, 1.89, 10.012], [2.949, 5.076, 12.133], [3.978, 0.93, 11.285], [9.232, 0.253, 6.117], [8.433, 5.287, 10.942], [1.751, 5.806, 14.955], [0.744, 7.982, 7.678], [3.233, 3.182, 7.887], [9.786, 8.64, 7.589], [1.117, 7.504, 9.212], [7.53, 5.58, 7.91], [8.826, 3.444, 6.696], [0.48, 1.343, 7.734], [0.002, 1.269, 6.175], [3.533, 9.895, 5.325], [2.23, 5.519, 10.724], [3.462, 3.5, 6.288], [7.404, 2.807, 6.224], [4.726, 8.61, 7.289], [8.807, 0.345, 8.736], [3.287, 2.171, 5.381], [9.33, 7.343, 17.994], [3.953, 1.818, 8.436], [0.398, 2.419, 12.796], [2.821, 0.724, 5.928], [2.764, 3.481, 12.421], [9.991, 2.781, 5.768], [5.716, 4.132, 13.907], [9.069, 2.975, 8.238], [5.938, 8.008, 13.608], [6.768, 6.92, 7.488], [9.789, 1.638, 8.795], [0.836, 6.633, 6.748], [2.022, 2.19, 13.038], [7.237, 9.408, 7.243], [4.22, 10.014, 10.612], [10.355, 1.731, 10.299], [9.489, 4.021, 10.995], [3.229, 7.18, 5.674], [1.272, 0.677, 5.414], [4.876, 7.82, 14.879], [6.952, 9.17, 13.975], [6.045, 8.465, 9.535], [0.075, 2.112, 19.643], [1.025, 5.998, 19.439], [7.376, 3.62, 18.085], [10.026, 5.482, 23.626], [1.968, 5.488, 23.665], [7.536, 3.74, 21.857], [1.345, 0.829, 18.871], [0.82, 0.232, 23.246], [5.294, 1.447, 12.1], [10.063, 3.731, 21.668], [1.97, 8.981, 23.665], [6.036, 9.21, 19.379], [4.77, 5.494, 23.607], [8.89, 1.936, 18.162], [3.401, 8.986, 22.13], [0.233, 4.128, 19.647], [8.329, 5.511, 17.946], [3.592, 8.894, 20.018], [4.772, 1.993, 23.608], [5.034, 4.309, 18.701], [10.062, 7.234, 21.669], [4.811, 7.238, 21.648], [8.062, 2.116, 20.039], [3.194, 0.727, 17.891], [8.654, 5.489, 22.153], [4.418, 7.345, 17.547], [8.653, 1.99, 22.152], [0.821, 7.234, 23.247], [7.539, 7.241, 21.857], [6.061, 0.242, 23.24], [4.77, 8.991, 23.604], [2.615, 5.923, 18.088], [0.822, 3.733, 23.247], [2.282, 0.234, 21.847], [4.81, 3.737, 21.652], [8.503, 3.435, 14.002], [8.872, 8.797, 20.087], [6.845, 6.661, 18.92], [6.063, 3.74, 23.24], [2.118, 3.884, 18.508], [8.913, 5.194, 19.997], [7.21, 5.491, 23.67], [0.896, 9.54, 19.336], [2.285, 3.737, 21.85], [10.026, 8.99, 23.624], [7.759, 8.69, 18.452], [6.84, 1.716, 13.928], [1.972, 1.983, 23.665], [2.236, 9.507, 16.04], [6.063, 7.241, 23.237], [9.85, 4.001, 17.835], [7.811, 5.361, 16.038], [5.047, 7.326, 19.568], [6.498, 3.412, 19.856], [4.532, 2.387, 16.444], [3.402, 1.986, 22.133], [7.213, 1.993, 23.675], [7.535, 0.243, 21.858], [3.848, 2.848, 18.283], [7.21, 8.993, 23.671], [3.401, 5.489, 22.132], [4.539, 0.068, 19.505], [2.282, 7.236, 21.846], [8.653, 8.992, 22.151], [4.982, 9.876, 16.613], [1.646, 7.641, 17.548], [3.078, 1.714, 20.014], [4.809, 0.24, 21.652], [10.03, 1.983, 23.621], [10.061, 0.23, 21.666], [0.084, 7.798, 19.536], [3.463, 0.611, 15.812], [4.811, 0.656, 14.3], [7.931, 2.411, 13.315], [3.608, 5.982, 19.882], [8.914, 5.924, 14.09], [10.338, 2.672, 15.362], [1.812, 8.226, 16.278], [0.278, 1.397, 17.226], [9.548, 7.972, 14.543], [5.599, 1.266, 13.401], [1.569, 7.411, 15.2], [9.409, 10.467, 14.752], [2.653, 0.938, 12.225], [8.154, 0.025, 17.78], [7.221, 0.017, 15.634], [5.52, 1.818, 19.239], [8.436, 1.893, 12.171], [6.845, 8.283, 16.633], [8.262, 2.086, 16.205], [9.522, 9.22, 14.564], [6.567, 3.538, 15.761]]}, "structure_after_r2SCAN": {"cell_angstrom": [10.5, 10.5, 29.0], "elements": "Si O O O O O Si O O O O O Si Si O Si O O O Si O O O Si O Si Si Si O O Si Si O Si Si Si O O O Si Si O Si O O Si O O O O O Si O Si O O O O Si O Si O Si O O O O O O O O O O O O O O O Hf Hf O O O O O Hf Hf Hf Hf O O O O O O O Hf O Hf Hf O Hf O Hf Hf O O O O O Hf O O O O O O Hf O O O Hf O O Hf Hf O Hf O O Hf O Hf Hf O Hf O O O O O O Hf Hf O B O Y Y B O O B O O O O Y O O O O B Y", "tags": "11011111001111111000010010000111011000100000100000101010101000101110011111122212122121211121221121222221222111211212211212111112221221221112221111111111111111111111", "positions_angstrom": [[9.887, 2.704, 11.477], [2.841, 5.478, 15.989], [5.498, 1.942, 7.894], [5.199, 8.492, 12.107], [7.137, 4.869, 11.523], [3.595, 7.692, 10.142], [2.48, 6.708, 9.543], [2.543, 5.963, 13.312], [8.62, 5.064, 6.795], [3.021, 6.167, 8.101], [2.135, 2.091, 14.56], [6.701, 6.791, 13.247], [4.803, 8.641, 10.561], [6.031, 5.392, 12.592], [4.645, 5.602, 11.777], [5.358, 8.564, 16.292], [9.172, 6.486, 11.842], [2.45, 4.68, 5.892], [6.457, 4.384, 8.123], [3.416, 8.642, 6.356], [3.221, 0.674, 7.534], [8.291, 5.841, 9.327], [1.993, 8.897, 7.151], [6.089, 3.212, 7.072], [0.47, 5.14, 14.723], [8.752, 9.887, 7.417], [2.376, 6.126, 6.586], [6.188, 8.374, 7.906], [5.011, 3.895, 6.069], [3.752, 2.008, 10.002], [3.101, 5.189, 12.026], [4.023, 1.015, 11.223], [9.232, 0.253, 6.117], [8.556, 5.406, 10.864], [1.884, 5.989, 14.789], [0.744, 7.982, 7.678], [3.233, 3.182, 7.887], [9.786, 8.64, 7.589], [1.1, 7.515, 9.21], [7.53, 5.58, 7.91], [8.826, 3.444, 6.696], [0.48, 1.343, 7.734], [0.002, 1.269, 6.175], [3.533, 9.895, 5.325], [2.282, 5.549, 10.667], [3.462, 3.5, 6.288], [7.404, 2.807, 6.224], [4.726, 8.61, 7.289], [8.807, 0.345, 8.736], [3.287, 2.171, 5.381], [9.52, 7.679, 17.68], [3.953, 1.818, 8.436], [0.505, 2.601, 12.696], [2.821, 0.724, 5.928], [2.935, 3.601, 12.368], [9.991, 2.781, 5.768], [5.743, 4.457, 13.831], [9.069, 2.975, 8.238], [6.047, 8.298, 13.468], [6.768, 6.92, 7.488], [9.789, 1.638, 8.795], [0.836, 6.633, 6.748], [2.116, 2.35, 12.946], [7.237, 9.408, 7.243], [4.225, 10.139, 10.456], [10.397, 1.77, 10.277], [9.619, 4.153, 10.894], [3.229, 7.18, 5.674], [1.272, 0.677, 5.414], [4.998, 8.19, 14.757], [7.107, 9.442, 13.764], [6.049, 8.483, 9.528], [0.121, 2.454, 19.45], [1.309, 6.299, 19.262], [7.527, 4.012, 17.897], [10.248, 5.848, 23.339], [2.191, 5.854, 23.378], [7.759, 4.106, 21.57], [1.437, 1.156, 18.75], [1.043, 0.598, 22.958], [5.37, 1.524, 11.987], [10.285, 4.097, 21.381], [2.192, 9.347, 23.378], [6.249, 9.506, 19.158], [4.992, 5.86, 23.32], [8.984, 2.253, 17.967], [3.623, 9.352, 21.843], [0.418, 4.464, 19.364], [8.523, 5.843, 17.694], [3.79, 9.224, 19.722], [4.994, 2.359, 23.321], [5.105, 4.611, 18.224], [10.285, 7.6, 21.382], [5.034, 7.604, 21.361], [8.091, 2.448, 19.793], [3.168, 1.058, 17.588], [8.876, 5.855, 21.866], [4.604, 7.571, 17.36], [8.875, 2.355, 21.865], [1.043, 7.6, 22.96], [7.761, 7.607, 21.57], [6.284, 0.608, 22.953], [4.992, 9.357, 23.317], [2.875, 6.163, 17.903], [1.044, 4.099, 22.96], [2.505, 0.6, 21.56], [5.033, 4.103, 21.365], [8.57, 3.715, 13.847], [9.116, 9.135, 19.803], [7.045, 6.948, 18.697], [6.285, 4.106, 22.953], [2.234, 4.164, 18.267], [9.215, 5.644, 19.715], [7.432, 5.857, 23.383], [1.117, 9.814, 19.106], [2.507, 4.103, 21.563], [10.248, 9.356, 23.337], [7.969, 9.011, 18.226], [6.877, 2.022, 13.796], [2.194, 2.349, 23.378], [2.38, 9.674, 15.762], [6.285, 7.607, 22.95], [10.006, 4.309, 17.555], [7.948, 5.704, 15.808], [5.279, 7.645, 19.347], [6.537, 3.72, 19.574], [4.657, 2.574, 16.14], [3.624, 2.352, 21.846], [7.435, 2.359, 23.388], [7.757, 0.609, 21.571], [3.925, 3.111, 17.932], [7.432, 9.358, 23.384], [3.623, 5.854, 21.845], [4.701, 0.321, 19.028], [2.504, 7.602, 21.558], [8.875, 9.358, 21.864], [5.023, 10.145, 16.705], [1.851, 7.87, 17.344], [3.246, 2.024, 19.71], [5.032, 0.605, 21.364], [10.252, 2.349, 23.334], [10.283, 0.596, 21.379], [0.302, 8.066, 19.232], [3.528, 0.815, 15.584], [5.009, 0.716, 14.202], [7.991, 2.685, 13.191], [3.888, 6.231, 19.69], [9.082, 6.276, 13.929], [10.402, 2.947, 15.215], [1.943, 8.414, 16.055], [0.348, 1.671, 17.074], [9.746, 8.374, 14.081], [5.713, 1.408, 13.282], [1.61, 7.577, 15.021], [9.484, 10.831, 14.547], [2.74, 1.036, 12.225], [8.261, 0.353, 17.568], [7.337, 0.332, 15.447], [5.622, 2.136, 18.87], [8.509, 2.086, 12.093], [6.983, 8.638, 16.424], [8.319, 2.398, 16.036], [9.634, 9.606, 14.232], [6.631, 3.883, 15.644]]}, "run_times": ["melt and quench of 2 cells with the learned potential PET-MAD, 64 runs (164 atoms): 2,114 to 5,485 s each on 4 vCPUs (AMD EPYC, Intel Xeon).", "r²SCAN relaxation, 128 runs (164 atoms): 118 to 1,173 s each on 16 vCPUs (AMD EPYC, Intel Xeon).", "HSE06 single point, 4 runs (164 atoms): 602 to 1,145 s each on 16 vCPUs (Intel Xeon)."]}